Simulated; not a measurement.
{"material": "amorphous W₄₆Al₂₈Mo₂₆", "family": "amorphous metals", "design": {"base": "W", "second": "Al", "second_percent": 28, "third": "Mo", "third_percent": 26, "fourth": null, "fourth_percent": 0}, "nominal_atomic_percent": {"Al": 28.0, "Mo": 26.0, "W": 46.0}, "method": "One cell of this glass, which learned potentials quenched from the melt and DFT then relaxed. One cell's values scatter about the glass's. So fast a quench leaves more disorder than a real glass has, and the composition may really crystallise or unmix. VASP then calculated the cells in r²SCAN at one k-point, without spin. A cell counts as relaxed if no force is over 0.15 eV/Å. For the moduli, our DFT code relaxed the atoms of this cell further, to a tolerance of 0.01 eV/Å, in r²SCAN at one k-point, at VASP's volume and with spin treated as in VASP. No atom moved by more than 0.03 Å. Our DFT code then relaxed the atoms again under each of six strains, at ±1%. A cell gives no moduli if an atom then moves by over 0.15 Å. One k-point is coarse for a metal, so a finer mesh could move the moduli either way. The moduli are Voigt's averages, an upper bound. Neighbours are counted within the mean of their solid-angle shells, and their means are over the atoms. The mean bond length averages each kind of bond's median. The formation energy is from the elements' crystals and molecules, whose runs had their own cutoff and k-meshes, with no correction.", "check_against_measurements": {"summary": "Against measurements on amorphous metals, this method's mean error, and its root-mean-square error in a change, were: density 3% high and 9% (31 cases); Young's modulus 9% low and 17% (58 cases, and 2 with no value). Over amorphous materials of all sorts, they were 1% high and 2% for 50 bond lengths, and 1% high and 13% for 53 coordination numbers. No formation energy or thermal conductivity was compared. Magnetisations were compared almost only for alloys rich in Fe, Co and Ni. The spins start parallel, so a dilute alloy can keep a moment here and really be no ferromagnet, as Co₄₅Y₅₅ did, with 0.12 T. Moduli for which DFT relaxed the atoms under strain, as here, weren't compared with measurements. In those that were, a learned potential proposed how the atoms shift, which relaxes them less fully, and so gives stiffer values. So this record's method is probably further below measured moduli, on average, than that comparison shows.", "properties": {"density": {"bar": "missed, with an error in a change of 9%, against a bar of 5.5% and 80% for predicting no change", "least_change_taken_as_resolved": "10%"}, "Young's modulus": {"bar": "unchecked", "least_change_taken_as_resolved": "22%"}}}, "atoms_in_the_cell": {"Al": 28, "Mo": 26, "W": 46}, "density_g_per_cm3": 12.257, "youngs_modulus_gpa": 176.433, "mean_coordination": 12.58, "mean_bond_length_angstrom": 2.822, "formation_energy_ev_per_atom": 0.162, "bulk_modulus_gpa": 212.254, "shear_modulus_gpa": 64.796, "failures": [], "structure_from_the_learned_potential": {"cubic_cell_side_angstrom": 11.672, "positions_angstrom": {"Al": [[11.155, 5.079, 10.728], [8.704, 5.996, 0.793], [4.375, 0.306, 2.485], [5.569, 11.504, 5.189], [8.381, 10.453, 11.251], [2.164, 1.886, 7.943], [4.539, 6.396, 9.271], [9.883, 8.469, 7.869], [1.555, 0.629, 11.384], [0.982, 7.077, 0.396], [10.996, 5.86, 1.959], [10.91, 2.146, 10.914], [0.311, 0.239, 9.161], [1.42, 10.085, 4.479], [8.913, 11.558, 4.801], [0.069, 7.068, 6.75], [11.357, 9.692, 2.606], [1.063, 9.725, 11.426], [0.367, 1.991, 1.753], [2.34, 6.71, 7.848], [4.872, 8.548, 1.358], [5.832, 4.726, 4.439], [10.268, 1.964, 5.721], [8.828, 10.739, 2.164], [7.801, 2.733, 4.913], [4.668, 1.171, 7.613], [2.397, 3.372, 3.482], [9.039, 7.947, 3.229]], "Mo": [[10.205, 8.392, 0.589], [6.967, 0.736, 3.089], [1.76, 5.355, 5.444], [3.196, 8.269, 10.727], [6.896, 4.195, 0.047], [6.47, 6.376, 2.284], [9.452, 1.837, 2.969], [9.853, 3.651, 1.122], [0.124, 7.427, 9.509], [6.051, 3.235, 6.784], [4.31, 6.978, 3.739], [5.673, 10.394, 7.705], [3.959, 8.576, 8.047], [0.717, 0.219, 6.461], [3.675, 6.364, 0.73], [6.908, 7.068, 4.809], [3.916, 3.883, 8.501], [10.48, 9.908, 9.929], [1.971, 6.016, 2.907], [11.639, 7.344, 4.049], [0.826, 4.657, 7.992], [1.062, 2.74, 5.701], [7.273, 3.482, 2.397], [0.893, 9.424, 7.923], [1.75, 11.381, 2.15], [11.114, 2.635, 8.264]], "W": [[5.618, 1.835, 0.739], [1.499, 4.327, 0.984], [2.203, 8.569, 2.195], [8.871, 5.133, 3.745], [10.035, 11.216, 7.39], [7.67, 5.159, 6.372], [6.757, 5.068, 8.977], [2.125, 5.583, 10.224], [9.712, 5.743, 8.371], [3.908, 9.79, 3.635], [5.195, 8.757, 5.77], [7.586, 8.443, 1.011], [3.215, 10.907, 9.21], [3.74, 10.798, 0.182], [10.725, 9.451, 5.476], [6.295, 10.821, 1.046], [8.2, 1.388, 0.348], [3.23, 10.625, 6.382], [8.59, 3.012, 7.623], [9.032, 0.816, 9.549], [6.115, 0.053, 10.06], [6.17, 6.717, 11.235], [5.837, 9.135, 10.329], [9.287, 7.097, 5.79], [1.649, 3.073, 10.312], [2.445, 7.906, 5.449], [11.489, 0.421, 3.902], [8.945, 3.694, 10.183], [11.401, 3.827, 3.685], [7.915, 9.484, 6.03], [2.818, 0.854, 4.592], [5.008, 2.347, 3.859], [3.825, 1.584, 10.209], [3.071, 2.143, 1.203], [6.434, 2.502, 9.549], [4.525, 4.347, 2.079], [10.556, 4.677, 5.996], [7.338, 0.701, 7.26], [4.77, 6.045, 6.579], [3.632, 3.486, 6.001], [4.304, 4.146, 11.042], [10.728, 11.504, 0.481], [7.999, 10.019, 8.758], [8.631, 7.623, 10.142], [6.554, 9.304, 3.421], [6.991, 7.547, 7.876]]}}, "structure_relaxed_by_dft": {"cubic_cell_side_angstrom": 11.662, "positions_angstrom": {"Al": [[11.17, 4.998, 10.654], [8.725, 5.993, 0.786], [4.376, 0.278, 2.478], [5.553, 11.505, 5.207], [8.379, 10.436, 11.244], [2.172, 1.931, 7.919], [4.559, 6.422, 9.293], [9.854, 8.446, 7.846], [1.503, 0.63, 11.377], [0.98, 7.054, 0.38], [10.989, 5.856, 1.957], [10.943, 2.13, 10.899], [0.307, 0.277, 9.132], [1.396, 10.057, 4.446], [8.915, 11.515, 4.78], [0.075, 7.084, 6.717], [11.346, 9.729, 2.564], [1.009, 9.73, 11.524], [0.366, 1.991, 1.772], [2.323, 6.699, 7.829], [4.844, 8.587, 1.4], [5.791, 4.714, 4.467], [10.244, 1.938, 5.746], [8.809, 10.723, 2.168], [7.802, 2.705, 4.94], [4.641, 1.139, 7.594], [2.453, 3.375, 3.482], [9.064, 7.932, 3.185]], "Mo": [[10.228, 8.397, 0.554], [6.98, 0.743, 3.098], [1.729, 5.361, 5.423], [3.132, 8.351, 10.688], [6.931, 4.138, 0.098], [6.481, 6.371, 2.307], [9.473, 1.833, 3.02], [9.853, 3.621, 1.1], [0.059, 7.397, 9.525], [6.044, 3.194, 6.785], [4.302, 6.943, 3.756], [5.652, 10.362, 7.714], [3.931, 8.572, 8.058], [0.729, 0.233, 6.437], [3.663, 6.423, 0.667], [6.9, 7.059, 4.777], [3.925, 3.883, 8.495], [10.471, 9.903, 9.893], [1.989, 5.987, 2.884], [0.024, 7.437, 3.988], [0.785, 4.661, 7.963], [1.058, 2.753, 5.692], [7.274, 3.455, 2.449], [0.842, 9.45, 7.988], [1.779, 11.38, 2.14], [11.111, 2.627, 8.274]], "W": [[5.618, 1.818, 0.729], [1.52, 4.323, 0.955], [2.169, 8.546, 2.204], [8.914, 5.129, 3.755], [9.999, 11.2, 7.4], [7.657, 5.139, 6.388], [6.769, 5.056, 8.99], [2.112, 5.59, 10.186], [9.642, 5.724, 8.374], [3.873, 9.788, 3.675], [5.204, 8.706, 5.753], [7.57, 8.428, 1.018], [3.118, 10.89, 9.133], [3.723, 10.84, 0.114], [10.708, 9.467, 5.465], [6.294, 10.814, 1.028], [8.209, 1.368, 0.39], [3.223, 10.561, 6.331], [8.604, 3.001, 7.645], [9.053, 0.824, 9.531], [6.134, 0.043, 10.068], [6.165, 6.616, 11.314], [5.831, 9.057, 10.355], [9.294, 7.082, 5.757], [1.679, 3.068, 10.287], [2.451, 7.904, 5.447], [11.495, 0.421, 3.929], [8.955, 3.661, 10.188], [11.437, 3.861, 3.681], [7.911, 9.458, 6.014], [2.814, 0.846, 4.588], [5.002, 2.352, 3.819], [3.843, 1.547, 10.203], [3.071, 2.138, 1.148], [6.424, 2.507, 9.568], [4.556, 4.356, 2.038], [10.546, 4.675, 6.008], [7.336, 0.683, 7.289], [4.706, 6.052, 6.58], [3.631, 3.544, 5.964], [4.325, 4.175, 11.046], [10.674, 11.536, 0.509], [7.965, 9.98, 8.761], [8.62, 7.691, 10.152], [6.55, 9.368, 3.409], [7.05, 7.521, 7.801]]}}, "run_times": ["tight r²SCAN relaxation in our DFT code, 6 runs (100 atoms): 31 to 47 s each on 16 vCPUs (AMD EPYC).", "r²SCAN relaxations in our DFT code at a strain of each sign, 17 runs (100 atoms): 58 to 166 s each on 16 vCPUs (AMD EPYC)."]}